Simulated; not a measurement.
{"material": "amorphous Zr₀.₇Si₀.₃O₂ on SiGe", "family": "amorphous insulators on silicon, germanium and other cubic channels", "design": {"channel": "SiGe", "host": "Zr", "guest": "Si", "share": 0.3, "nitrogen": 0}, "what": "one periodic stack of amorphous Zr₀.₇Si₀.₃O₂ and SiGe(001), with two interfaces", "formula": "Zr28Ge44O96Si56", "method": "A stack is periodic, with two abrupt interfaces on SiGe(001), and has no native oxide, interlayer, hydrogen or fixed charge. The insulator has just enough extra anions to take the electrons of the faces' cut bonds. The channel is an unstrained, ordered cell of eight atoms, and not a random alloy. The insulator was melted and quenched between the faces by the learned potential PET-MAD, with every mass set to 25 u, under restraints that keep the channel whole, its back bonds free of anions, the anions apart and the film unpolarised. Then r²SCAN relaxed it for up to about eight steps at one k-point, with the channel's inner planes held, and lined up the two sides by the potentials at their atoms. The insulator's edges are medians over 6 cells of the glass alone, which PET-MAD quenched and r²SCAN relaxed. They are from PBE0 with 1/ε∞ of exact exchange, in one snapshot of PET-MAD's zero-point and 300 K vibrations. The channel's edges are HSE06's at r²SCAN's lattice, with the valence edge raised as spin–orbit coupling raises r²SCAN's. The code is our DFT code, but for the channel's lattice and spin–orbit shift and the glass's ε∞, which are VASP's.", "check_against_measurements": {"summary": "This method failed its check, against internal photoemission from one group on 12 channels and photoemission from seven groups on silicon. Between channels, a change in the insulator's conduction edge over the channel's valence edge was 0.68 eV off (root mean square), where 0.5 was allowed and predicting no change gives 0.70. A change of insulator was 0.69 eV off for electrons, against 0.64, and 0.87 for holes, against 0.92. Without silica, both were about twice as far off as predicting no change. Against internal photoemission, the conduction edges of insulators other than silica lay 0.5 eV too low on silicon, on average, and 0.5 eV too high on germanium. Barriers for holes were 0.7 eV too high on average, and Al₂O₃'s and HfO₂'s on silicon 0.9 to 2.3 eV too high. Nine of the alloy channels weren't compared, SiGe among them. The channel's gap, which the barrier for electrons subtracts, is unchecked, as are the density, the permittivity and the bonds.", "properties": {}}, "caveats": ["The potential feels no long-range field, and it sets where the ions near the interface end up, and so the interface's dipole. Melting eight pairs again in r²SCAN moved their mean barriers by up to 0.7 eV, and the standard errors leave that out.", "A stack has a gap if r²SCAN gives it over 0.3 eV at its one k-point. The others are averaged in, and the mean is unsound if they are the majority.", "By our own rule, a cell is partly crystallised if its cations' strongest Bragg peak is over half a perfect crystal's. Glassy ones have 0.15 to 0.4 of it, and some lie between.", "The hybrid's gaps of these glasses can miss those of real films by about 2 eV either way. Silica's is 9.9 eV against a measured 8.9 (Afanas'ev and Stesmans, 2000)."], "this_stack": {"electron_barrier_ev": 1.418, "hole_barrier_ev": 3.924, "r2scan_gap_at_one_k_point_ev": 0.935}, "mean_of_all_stacks": {"electron_barrier_ev": 1.697, "hole_barrier_ev": 3.646, "percent_with_a_gap": 90.0}, "partly_crystallised": false, "strongest_bragg_peak_of_the_cations": 0.276, "mean_atom_of_the_channel_faces": {"bonds_to_insulator_anions": 2.062, "bonds_to_insulator_cations": 0.0, "bonds_along_the_face": 0.0, "share_with_under_four_bonds": 0.0}, "largest_force_left_ev_angstrom": 0.096, "quench_ps": 13.8, "structure_from_learned_potential": {"lattice_angstrom": [[11.106, 0.0, 0.0], [0.0, 11.106, 0.0], [0.0, 0.0, 30.508]], "sites_fractional": [["Si", 0.0076, 0.9984, 0.4479], ["Ge", 0.2255, 0.1976, 0.4575], ["Si", 0.9914, 0.4718, 0.4584], ["Ge", 0.2721, 0.7707, 0.4593], ["Si", 0.4757, 0.9813, 0.4589], ["Ge", 0.7721, 0.2758, 0.4427], ["Si", 0.5133, 0.4933, 0.4549], ["Ge", 0.801, 0.7902, 0.4605], ["Si", 0.1248, 0.3624, 0.4133], ["Ge", 0.377, 0.1114, 0.4076], ["Si", 0.1303, 0.8705, 0.4078], ["Ge", 0.3833, 0.6212, 0.4134], ["Si", 0.6268, 0.388, 0.4026], ["Ge", 0.8842, 0.1223, 0.4045], ["Si", 0.6262, 0.8761, 0.4166], ["Ge", 0.8925, 0.6257, 0.4142], ["Si", 0.0072, 0.2517, 0.3628], ["Ge", 0.2468, 0.9978, 0.3617], ["Si", 0.0066, 0.7469, 0.3645], ["Ge", 0.2468, 0.4988, 0.3677], ["Si", 0.502, 0.2482, 0.3645], ["Ge", 0.7417, 0.9988, 0.3653], ["Si", 0.5068, 0.7498, 0.3674], ["Ge", 0.7571, 0.514, 0.3632], ["Si", 0.1223, 0.125, 0.3185], ["Ge", 0.3778, 0.375, 0.3185], ["Si", 0.1223, 0.625, 0.3185], ["Ge", 0.3778, 0.875, 0.3185], ["Si", 0.6223, 0.125, 0.3185], ["Ge", 0.8778, 0.375, 0.3185], ["Si", 0.6223, 0.625, 0.3185], ["Ge", 0.8778, 0.875, 0.3185], ["Si", 0.0027, 0.0, 0.273], ["Ge", 0.2472, 0.25, 0.273], ["Si", 0.0027, 0.5, 0.273], ["Ge", 0.2472, 0.75, 0.273], ["Si", 0.5027, 0.0, 0.273], ["Ge", 0.7472, 0.25, 0.273], ["Si", 0.5027, 0.5, 0.273], ["Ge", 0.7472, 0.75, 0.273], ["Si", 0.1223, 0.375, 0.2275], ["Ge", 0.3778, 0.125, 0.2275], ["Si", 0.1223, 0.875, 0.2275], ["Ge", 0.3778, 0.625, 0.2275], ["Si", 0.6223, 0.375, 0.2275], ["Ge", 0.8778, 0.125, 0.2275], ["Si", 0.6223, 0.875, 0.2275], ["Ge", 0.8778, 0.625, 0.2275], ["Si", 0.0027, 0.25, 0.182], ["Ge", 0.2472, 0.0, 0.182], ["Si", 0.0027, 0.75, 0.182], ["Ge", 0.2472, 0.5, 0.182], ["Si", 0.5027, 0.25, 0.182], ["Ge", 0.7472, 0.0, 0.182], ["Si", 0.5027, 0.75, 0.182], ["Ge", 0.7472, 0.5, 0.182], ["Si", 0.1223, 0.125, 0.1365], ["Ge", 0.3778, 0.375, 0.1365], ["Si", 0.1223, 0.625, 0.1365], ["Ge", 0.3778, 0.875, 0.1365], ["Si", 0.6223, 0.125, 0.1365], ["Ge", 0.8778, 0.375, 0.1365], ["Si", 0.6223, 0.625, 0.1365], ["Ge", 0.8778, 0.875, 0.1365], ["Si", 0.001, 0.0042, 0.0893], ["Ge", 0.246, 0.2514, 0.0861], ["Si", 0.008, 0.4985, 0.0892], ["Ge", 0.2434, 0.7512, 0.0914], ["Si", 0.5127, 0.9962, 0.0898], ["Ge", 0.7487, 0.2465, 0.0891], ["Si", 0.508, 0.4994, 0.0913], ["Ge", 0.7432, 0.7479, 0.0894], ["Si", 0.1205, 0.3782, 0.0374], ["Ge", 0.3843, 0.1122, 0.043], ["Si", 0.1108, 0.8678, 0.0449], ["Ge", 0.3854, 0.6326, 0.05], ["Si", 0.6287, 0.3786, 0.0442], ["Ge", 0.8797, 0.1277, 0.0408], ["Si", 0.6213, 0.8711, 0.0401], ["Ge", 0.8854, 0.6304, 0.0462], ["Si", 0.9801, 0.2655, 0.9917], ["Ge", 0.2639, 0.9629, 0.0036], ["Si", 0.9736, 0.77, 0.997], ["Ge", 0.2751, 0.5071, 0.0004], ["Si", 0.5037, 0.3129, 0.9882], ["Ge", 0.7687, 0.9797, 0.9958], ["Si", 0.4731, 0.7626, 0.9981], ["Ge", 0.7776, 0.4911, 0.0002], ["O", 0.4555, 0.9563, 0.9125], ["O", 0.8941, 0.4574, 0.6786], ["O", 0.4302, 0.3539, 0.7472], ["O", 0.0962, 0.5789, 0.7097], ["Zr", 0.2426, 0.4446, 0.8947], ["O", 0.3051, 0.2087, 0.5065], ["Zr", 0.3146, 0.8321, 0.5693], ["O", 0.7302, 0.5819, 0.954], ["O", 0.7477, 0.0748, 0.8348], ["O", 0.1534, 0.8733, 0.9084], ["Si", 0.6346, 0.2715, 0.8988], ["O", 0.9406, 0.0153, 0.7049], ["O", 0.6094, 0.3596, 0.8573], ["O", 0.778, 0.3243, 0.6158], ["Zr", 0.6065, 0.4063, 0.7419], ["Zr", 0.4177, 0.6093, 0.6411], ["Zr", 0.6424, 0.1409, 0.697], ["O", 0.6798, 0.7778, 0.6969], ["Zr", 0.2861, 0.7467, 0.9098], ["O", 0.3075, 0.0204, 0.6744], ["O", 0.017, 0.1964, 0.945], ["O", 0.5727, 0.3329, 0.9418], ["Si", 0.8772, 0.3313, 0.6543], ["O", 0.8404, 0.2223, 0.6905], ["O", 0.7738, 0.2518, 0.9036], ["Si", 0.7642, 0.807, 0.5638], ["O", 0.8774, 0.5092, 0.8787], ["Zr", 0.9247, 0.3492, 0.8994], ["O", 0.5573, 0.15, 0.8873], ["O", 0.8832, 0.3752, 0.472], ["O", 0.8905, 0.8798, 0.9778], ["O", 0.9224, 0.1563, 0.7772], ["Si", 0.8846, 0.0587, 0.8177], ["O", 0.3821, 0.8817, 0.482], ["O", 0.1548, 0.4001, 0.5718], ["O", 0.0017, 0.279, 0.8476], ["O", 0.3834, 0.8028, 0.6399], ["O", 0.4146, 0.2687, 0.5832], ["O", 0.6971, 0.9335, 0.5566], ["O", 0.5078, 0.601, 0.6999], ["O", 0.1664, 0.1683, 0.5937], ["Zr", 0.0976, 0.0401, 0.9065], ["Zr", 0.9067, 0.5813, 0.7268], ["O", 0.3014, 0.949, 0.8013], ["O", 0.8833, 0.3752, 0.9748], ["Zr", 0.3407, 0.47, 0.7914], ["O", 0.6687, 0.7161, 0.5876], ["O", 0.6425, 0.1786, 0.5729], ["O", 0.6977, 0.0174, 0.745], ["O", 0.5504, 0.9391, 0.8241], ["Si", 0.9406, 0.7933, 0.8019], ["O", 0.3491, 0.8329, 0.9783], ["Si", 0.6138, 0.6759, 0.7254], ["O", 0.3175, 0.289, 0.9099], ["O", 0.8496, 0.7308, 0.7659], ["O", 0.7129, 0.5609, 0.7325], ["O", 0.4498, 0.3776, 0.4768], ["Zr", 0.6021, 0.0228, 0.6002], ["Zr", 0.3845, 0.1263, 0.9202], ["O", 0.392, 0.7537, 0.8595], ["O", 0.1044, 0.089, 0.4714], ["O", 0.1708, 0.8171, 0.678], ["O", 0.6041, 0.3819, 0.5489], ["O", 0.6866, 0.7922, 0.9069], ["Zr", 0.1857, 0.7183, 0.7371], ["Si", 0.0781, 0.2805, 0.5846], ["Zr", 0.1635, 0.5718, 0.5529], ["Si", 0.9432, 0.1508, 0.7224], ["O", 0.6156, 0.3327, 0.6816], ["O", 0.2862, 0.5738, 0.9455], ["O", 0.9127, 0.9079, 0.473], ["Si", 0.5456, 0.4882, 0.8508], ["O", 0.5822, 0.5804, 0.4893], ["O", 0.5414, 0.5109, 0.6108], ["O", 0.2229, 0.7358, 0.5139], ["O", 0.1763, 0.6351, 0.8751], ["O", 0.1657, 0.8726, 0.5928], ["Si", 0.6406, 0.6634, 0.9243], ["O", 0.5396, 0.5022, 0.7974], ["O", 0.7005, 0.0093, 0.6555], ["O", 0.2381, 0.0585, 0.956], ["O", 0.6047, 0.5892, 0.8805], ["O", 0.2039, 0.1604, 0.7823], ["O", 0.0757, 0.4509, 0.9168], ["Si", 0.2891, 0.085, 0.8174], ["Zr", 0.484, 0.2418, 0.5196], ["Zr", 0.5902, 0.0998, 0.7961], ["O", 0.9791, 0.0404, 0.8574], ["O", 0.0662, 0.5334, 0.4977], ["O", 0.0643, 0.6336, 0.5997], ["Zr", 0.6522, 0.5647, 0.5505], ["O", 0.2143, 0.386, 0.7456], ["Zr", 0.3256, 0.1377, 0.6203], ["O", 0.4004, 0.4865, 0.858], ["O", 0.6668, 0.2518, 0.7626], ["O", 0.329, 0.6456, 0.5793], ["O", 0.776, 0.7376, 0.5155], ["Zr", 0.4268, 0.8145, 0.8001], ["O", 0.0725, 0.7772, 0.7795], ["O", 0.3087, 0.6392, 0.7768], ["O", 0.3465, 0.8239, 0.7271], ["O", 0.4148, 0.1595, 0.8119], ["O", 0.0532, 0.2463, 0.7197], ["O", 0.9379, 0.7523, 0.8512], ["O", 0.0184, 0.3149, 0.6349], ["O", 0.7023, 0.2361, 0.4924], ["O", 0.4871, 0.1115, 0.7332], ["Zr", 0.1526, 0.4068, 0.6844], ["O", 0.4136, 0.9933, 0.5847], ["Zr", 0.8114, 0.8827, 0.7199], ["O", 0.8088, 0.4898, 0.547], ["Zr", 0.0657, 0.3205, 0.7896], ["O", 0.5176, 0.6926, 0.9534], ["O", 0.2784, 0.2616, 0.6724], ["O", 0.3843, 0.3913, 0.9912], ["Zr", 0.0017, 0.6287, 0.8949], ["O", 0.9621, 0.4589, 0.7697], ["O", 0.2826, 0.5087, 0.6591], ["O", 0.9278, 0.7545, 0.6851], ["O", 0.2416, 0.0912, 0.8686], ["O", 0.709, 0.0244, 0.9452], ["Si", 0.3087, 0.8761, 0.6791], ["Zr", 0.7937, 0.3123, 0.5441], ["O", 0.4563, 0.1692, 0.9867], ["Zr", 0.5723, 0.3227, 0.6146], ["O", 0.52, 0.0742, 0.4954], ["Zr", 0.6234, 0.9583, 0.893], ["O", 0.2, 0.4076, 0.8278], ["O", 0.89, 0.825, 0.5894], ["O", 0.5638, 0.7348, 0.7696], ["O", 0.8933, 0.9305, 0.7901], ["Zr", 0.0252, 0.7851, 0.6289], ["O", 0.5153, 0.1535, 0.6451], ["Zr", 0.3308, 0.2047, 0.7326], ["O", 0.0214, 0.6919, 0.956], ["O", 0.9638, 0.2543, 0.554]]}, "structure_after_r2scan": {"lattice_angstrom": [[11.106, 0.0, 0.0], [0.0, 11.106, 0.0], [0.0, 0.0, 30.508]], "sites_fractional": [["Si", 0.0041, 0.998, 0.4498], ["Ge", 0.2196, 0.1962, 0.4594], ["Si", 0.9852, 0.4699, 0.46], ["Ge", 0.2665, 0.7728, 0.4592], ["Si", 0.4709, 0.9809, 0.4604], ["Ge", 0.7661, 0.276, 0.4438], ["Si", 0.509, 0.4928, 0.4545], ["Ge", 0.7973, 0.7925, 0.4615], ["Si", 0.1198, 0.3603, 0.415], ["Ge", 0.3726, 0.1126, 0.4092], ["Si", 0.1262, 0.8721, 0.4083], ["Ge", 0.3779, 0.6222, 0.4142], ["Si", 0.6248, 0.3875, 0.4029], ["Ge", 0.8807, 0.1235, 0.4065], ["Si", 0.624, 0.8767, 0.4183], ["Ge", 0.8891, 0.627, 0.4161], ["Si", 0.0046, 0.2503, 0.3632], ["Ge", 0.246, 0.997, 0.3619], ["Si", 0.0048, 0.7457, 0.3648], ["Ge", 0.2436, 0.4964, 0.3679], ["Si", 0.4998, 0.2472, 0.3646], ["Ge", 0.7408, 0.998, 0.3656], ["Si", 0.5052, 0.7496, 0.3678], ["Ge", 0.7567, 0.513, 0.3634], ["Si", 0.1223, 0.125, 0.3185], ["Ge", 0.3778, 0.375, 0.3185], ["Si", 0.1223, 0.625, 0.3185], ["Ge", 0.3778, 0.875, 0.3185], ["Si", 0.6223, 0.125, 0.3185], ["Ge", 0.8778, 0.375, 0.3185], ["Si", 0.6223, 0.625, 0.3185], ["Ge", 0.8778, 0.875, 0.3185], ["Si", 0.0027, 0.0, 0.273], ["Ge", 0.2472, 0.25, 0.273], ["Si", 0.0027, 0.5, 0.273], ["Ge", 0.2472, 0.75, 0.273], ["Si", 0.5027, 0.0, 0.273], ["Ge", 0.7472, 0.25, 0.273], ["Si", 0.5027, 0.5, 0.273], ["Ge", 0.7472, 0.75, 0.273], ["Si", 0.1223, 0.375, 0.2275], ["Ge", 0.3778, 0.125, 0.2275], ["Si", 0.1223, 0.875, 0.2275], ["Ge", 0.3778, 0.625, 0.2275], ["Si", 0.6223, 0.375, 0.2275], ["Ge", 0.8778, 0.125, 0.2275], ["Si", 0.6223, 0.875, 0.2275], ["Ge", 0.8778, 0.625, 0.2275], ["Si", 0.0027, 0.25, 0.182], ["Ge", 0.2472, 0.0, 0.182], ["Si", 0.0027, 0.75, 0.182], ["Ge", 0.2472, 0.5, 0.182], ["Si", 0.5027, 0.25, 0.182], ["Ge", 0.7472, 0.0, 0.182], ["Si", 0.5027, 0.75, 0.182], ["Ge", 0.7472, 0.5, 0.182], ["Si", 0.1223, 0.125, 0.1365], ["Ge", 0.3778, 0.375, 0.1365], ["Si", 0.1223, 0.625, 0.1365], ["Ge", 0.3778, 0.875, 0.1365], ["Si", 0.6223, 0.125, 0.1365], ["Ge", 0.8778, 0.375, 0.1365], ["Si", 0.6223, 0.625, 0.1365], ["Ge", 0.8778, 0.875, 0.1365], ["Si", 0.0021, 0.0041, 0.0895], ["Ge", 0.246, 0.2466, 0.0887], ["Si", 0.0069, 0.4998, 0.0897], ["Ge", 0.2427, 0.7538, 0.0912], ["Si", 0.502, 0.001, 0.0917], ["Ge", 0.7448, 0.2496, 0.0891], ["Si", 0.5072, 0.4981, 0.0907], ["Ge", 0.7421, 0.7493, 0.0902], ["Si", 0.1233, 0.3772, 0.0394], ["Ge", 0.4023, 0.1414, 0.0455], ["Si", 0.1213, 0.8796, 0.043], ["Ge", 0.3857, 0.6341, 0.0499], ["Si", 0.6205, 0.373, 0.0411], ["Ge", 0.8783, 0.1307, 0.0424], ["Si", 0.6165, 0.8761, 0.0431], ["Ge", 0.8848, 0.6328, 0.0473], ["Si", 0.9777, 0.2717, 0.9943], ["Ge", 0.2808, 0.9894, 0.0046], ["Si", 0.976, 0.776, 0.0], ["Ge", 0.2803, 0.5026, 0.0012], ["Si", 0.5033, 0.3075, 0.9813], ["Ge", 0.7647, 0.9828, 0.999], ["Si", 0.4721, 0.7695, 0.9992], ["Ge", 0.7722, 0.4947, 0.0014], ["O", 0.4624, 0.9592, 0.909], ["O", 0.8658, 0.4617, 0.6807], ["O", 0.4256, 0.3508, 0.7498], ["O", 0.0839, 0.5787, 0.7065], ["Zr", 0.239, 0.4493, 0.895], ["O", 0.299, 0.2103, 0.5089], ["Zr", 0.3054, 0.8376, 0.5671], ["O", 0.7307, 0.5907, 0.9555], ["O", 0.7455, 0.0675, 0.8356], ["O", 0.1462, 0.8735, 0.913], ["Si", 0.6383, 0.2822, 0.8966], ["O", 0.9368, 0.0196, 0.7063], ["O", 0.6137, 0.3694, 0.8544], ["O", 0.767, 0.3226, 0.6171], ["Zr", 0.6022, 0.4083, 0.7435], ["Zr", 0.4163, 0.6204, 0.641], ["Zr", 0.6315, 0.1415, 0.7], ["O", 0.6774, 0.7819, 0.6988], ["Zr", 0.2808, 0.7515, 0.9118], ["O", 0.299, 0.0291, 0.6758], ["O", 0.015, 0.2026, 0.9479], ["O", 0.5821, 0.3557, 0.9382], ["Si", 0.8625, 0.3349, 0.6566], ["O", 0.8311, 0.2247, 0.693], ["O", 0.7764, 0.255, 0.903], ["Si", 0.7519, 0.8091, 0.5649], ["O", 0.8732, 0.5111, 0.8818], ["Zr", 0.9265, 0.3513, 0.9005], ["O", 0.5695, 0.158, 0.8813], ["O", 0.8749, 0.3761, 0.4749], ["O", 0.8868, 0.8824, 0.9825], ["O", 0.9183, 0.1586, 0.7789], ["Si", 0.8837, 0.0594, 0.8193], ["O", 0.3751, 0.883, 0.4843], ["O", 0.1486, 0.4078, 0.5799], ["O", 0.001, 0.2879, 0.8471], ["O", 0.3789, 0.8136, 0.6395], ["O", 0.4074, 0.2722, 0.584], ["O", 0.6864, 0.9366, 0.5585], ["O", 0.503, 0.6086, 0.7001], ["O", 0.1514, 0.1731, 0.5972], ["Zr", 0.0922, 0.0411, 0.9106], ["Zr", 0.8976, 0.5879, 0.7264], ["O", 0.2894, 0.9502, 0.7993], ["O", 0.8811, 0.3788, 0.9769], ["Zr", 0.3351, 0.4752, 0.7908], ["O", 0.6542, 0.7191, 0.5883], ["O", 0.6296, 0.1807, 0.5743], ["O", 0.6948, 0.0209, 0.7464], ["O", 0.5443, 0.9419, 0.8229], ["Si", 0.9381, 0.7918, 0.8022], ["O", 0.3522, 0.8442, 0.9803], ["Si", 0.608, 0.6807, 0.7269], ["O", 0.3027, 0.2905, 0.9051], ["O", 0.8399, 0.7357, 0.7675], ["O", 0.7044, 0.5659, 0.7355], ["O", 0.4451, 0.379, 0.4781], ["Zr", 0.5908, 0.0262, 0.6015], ["Zr", 0.3855, 0.1289, 0.9092], ["O", 0.3824, 0.7583, 0.8596], ["O", 0.1014, 0.0853, 0.475], ["O", 0.1647, 0.8231, 0.6771], ["O", 0.5981, 0.3845, 0.5505], ["O", 0.6883, 0.7945, 0.9068], ["Zr", 0.18, 0.7157, 0.7339], ["Si", 0.0671, 0.2882, 0.5881], ["Zr", 0.1571, 0.5753, 0.554], ["Si", 0.9374, 0.155, 0.7239], ["O", 0.6059, 0.3337, 0.6834], ["O", 0.2828, 0.5778, 0.9472], ["O", 0.9091, 0.9083, 0.4758], ["Si", 0.5419, 0.4949, 0.8503], ["O", 0.5761, 0.5804, 0.4896], ["O", 0.5339, 0.5125, 0.6119], ["O", 0.2146, 0.736, 0.514], ["O", 0.1709, 0.6412, 0.8776], ["O", 0.158, 0.8786, 0.5921], ["Si", 0.6392, 0.6678, 0.925], ["O", 0.5313, 0.51, 0.797], ["O", 0.689, 0.0159, 0.657], ["O", 0.2435, 0.0646, 0.953], ["O", 0.5974, 0.5937, 0.8819], ["O", 0.2063, 0.1695, 0.7815], ["O", 0.0731, 0.4569, 0.9193], ["Si", 0.2763, 0.0838, 0.8176], ["Zr", 0.4793, 0.2429, 0.5196], ["Zr", 0.5816, 0.107, 0.802], ["O", 0.9714, 0.0466, 0.8609], ["O", 0.0591, 0.5258, 0.5011], ["O", 0.0571, 0.6397, 0.6004], ["Zr", 0.6427, 0.567, 0.5508], ["O", 0.2098, 0.3929, 0.7439], ["Zr", 0.316, 0.1422, 0.6184], ["O", 0.3969, 0.4878, 0.8579], ["O", 0.6602, 0.2543, 0.7648], ["O", 0.3222, 0.6531, 0.5803], ["O", 0.7675, 0.7402, 0.517], ["Zr", 0.4184, 0.8192, 0.8005], ["O", 0.0658, 0.7657, 0.7778], ["O", 0.3007, 0.6433, 0.7758], ["O", 0.3394, 0.8267, 0.726], ["O", 0.4059, 0.1497, 0.8249], ["O", 0.0468, 0.2513, 0.721], ["O", 0.9366, 0.7532, 0.8518], ["O", 0.0046, 0.3233, 0.6381], ["O", 0.6935, 0.2385, 0.4938], ["O", 0.4774, 0.1142, 0.7392], ["Zr", 0.1517, 0.414, 0.6823], ["O", 0.4025, 0.9994, 0.5849], ["Zr", 0.807, 0.8887, 0.7224], ["O", 0.8008, 0.4951, 0.5496], ["Zr", 0.0606, 0.3309, 0.789], ["O", 0.5177, 0.6991, 0.9547], ["O", 0.2739, 0.2703, 0.6707], ["O", 0.383, 0.3879, 0.9856], ["Zr", 0.9968, 0.632, 0.8976], ["O", 0.9558, 0.4684, 0.7703], ["O", 0.282, 0.5242, 0.6622], ["O", 0.9252, 0.7586, 0.6865], ["O", 0.2187, 0.0856, 0.8666], ["O", 0.7095, 0.0242, 0.9472], ["Si", 0.3021, 0.8833, 0.6788], ["Zr", 0.7858, 0.318, 0.5445], ["O", 0.474, 0.1731, 0.9634], ["Zr", 0.564, 0.3253, 0.6161], ["O", 0.5138, 0.0724, 0.4979], ["Zr", 0.6315, 0.9627, 0.8934], ["O", 0.1927, 0.4203, 0.827], ["O", 0.8757, 0.826, 0.5921], ["O", 0.5564, 0.7392, 0.7708], ["O", 0.8996, 0.9323, 0.7913], ["Zr", 0.0174, 0.7913, 0.6288], ["O", 0.5018, 0.1564, 0.6477], ["Zr", 0.3233, 0.2068, 0.7296], ["O", 0.0159, 0.6954, 0.9584], ["O", 0.9562, 0.2639, 0.5563]]}, "definitions": "The barrier for holes is the channel's valence edge less the insulator's, and that for electrons is the insulator's conduction edge less the channel's. By our own rule, the glass's valence edge passes over one filled level for every 20 anions, which in oxides usually puts it 0.2 to 0.7 eV under the highest, and with nitrogen can put it further. Its conduction edge passes over up to as many empty levels that are spread over fewer than ten atoms.", "run_times": ["r²SCAN and HSE06 on the channel's crystal in our DFT code (8 atoms): 40 s on 16 vCPUs (AMD EPYC).", "melt, quench and vibrations of the glass with PET-MAD, 6 runs (102 atoms): 1,764 to 1,959 s each on 4 vCPUs (AMD EPYC).", "r²SCAN relaxation of the glass in our DFT code, 6 runs (102 atoms): 129 to 312 s each on 16 vCPUs (AMD EPYC, Intel Xeon).", "levels of the glass in our DFT code, once with HSE06 and twice with dielectric-dependent PBE0, 6 runs (102 atoms): 191 to 314 s each on 16 vCPUs (AMD EPYC, Intel Xeon).", "melt and quench of the insulator on the channel with PET-MAD, 10 runs (224 atoms): 493 to 1,827 s each on 16 vCPUs (AMD EPYC, Intel Xeon).", "r²SCAN relaxation of the stack in our DFT code, 10 runs (224 atoms): 147 to 304 s each on 16 vCPUs (AMD EPYC, Intel Xeon)."]}